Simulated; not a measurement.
{"formula": "SrSeF6", "space_group": "Fm-3m", "property": "refractive index and optical absorption", "method": {"name": "r²SCAN by independent particles, moved to HSE06's gap, without excitons, local fields, phonons or spin–orbit coupling", "program": "dft", "known_error": "In our tests on 54 crystals with direct gaps over 1.2 eV, it missed the refractive index measured below the gap by 3% on average, while Abbe numbers were about a quarter too high, and absorption near the edge was often only half the measured."}, "notes": ["The onsets rest on HSE06's gap, which is too narrow in such halides, and leave out excitons, which lower a real edge and so take back part of that error. In our tests on five, that gap lay from 1.5 eV under the measured edge of absorption to 0.3 above it.", "The remaining notes are on the crystal's structure and ground state.", "The gap of a halide in r²SCAN is typically 25 to 35% too narrow, by our tests."], "caution": "Some of these results are doubtful; see the notes after them.", "structure": {"cell": {"a": 8.703}, "sites": [["Sr", "4a", 0, 0, 0], ["Se", "4b", 0.5, 0.5, 0.5], ["F", "24e", 0.2773, 0, 0]], "relaxed_in": "r²SCAN", "starting_structure": "a calculated one, made by putting other elements into a structure from the Materials Project or the Crystallography Open Database and relaxing it with the learned potential PET-OMat"}, "values": {"refractive_index_at_long_wavelengths": 1.5, "electronic_permittivity": 2.26, "refractive_index_at_589_nm": 1.53, "abbe_number": 31, "onset_of_direct_absorption_at_1_per_μm_eV": 5.94, "onset_above_band_gap_eV": 0.0, "onset_of_direct_absorption_at_10_per_μm_eV": 6.03, "direct_absorption_at_589_nm_per_μm": 0, "efficiency_of_an_ideal_solar_cell_0.5_μm_thick_by_direct_absorption_percent": 0.0}, "ground_state": {"method": "r²SCAN", "program": "dft", "energy_above_hull_meV_per_atom": 116, "magnetic_order": "none"}, "notes_on_the_results": {"notes": ["Every transition is moved up by 0.97 eV, which makes the least direct gap 5.94 eV, as in HSE06. That is also its band gap.", "The transition across r²SCAN's least direct gap, at L, is allowed: its Kane energy 2|p|²/m is 1.77 eV, as a mean over polarisations.", "Up to 13 eV, the mean ε₂, smoothed by 0.1 eV, has peaks of 6.4 at 6.3 eV, 1.7 at 8.6 eV, 6.1 at 10.0 eV and 1.0 at 12.8 eV.", "Spin–orbit coupling, which is left out, narrows the least direct gap by 0.15 eV, and may move the onsets by as much."]}, "run_times": {"this_property": ["HSE06 single point with band energies (8 atoms, 3×3×3 k-mesh, bands at 3 k-points): 6 s on 16 vCPUs (Intel Xeon 6975P-C).", "r²SCAN single point with independent-particle optics (8 atoms, 5×5×5 k-mesh, 72 bands, k·p interpolation between the k-points): 13 s on 4 vCPUs (AMD EPYC).", "r²SCAN single point with independent-particle optics (8 atoms, 5×5×5 k-mesh, 1 k-point for the optics, 24 empty bands): 4 s on 4 vCPUs (AMD EPYC).", "Together these used 2.7 vCPU-minutes."]}}